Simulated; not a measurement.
{"formula": "Y2Ni4GeSb3", "space_group": "P-4m2", "property": "relaxed structure and formation energy", "method": {"name": "r²SCAN", "program": "dft", "known_error": "On compounds other than oxides and halides in our tests, it missed measured formation enthalpies by 0.06 eV per atom and volumes by 1.6% on average. Its competing phases and elements may have used any of our builds. Put on one zero, their energies agreed within 0.13 meV per atom in nine of ten, but about one magnetic run in fifty ended in another state."}, "notes": ["A learned potential took the relaxation's first steps, and DFT finished it. No distortion of lower symmetry was looked for, except any that an order of spins or orbitals brings, so the crystal may be unstable against one.", "The values with spin–orbit coupling rest on a further run, with no atom moved. All the others leave it out.", "The hull is built from a list of measured and predicted phases of these elements, in the same method. Most of those were relaxed by a learned potential and then loosely by DFT, which in a few left the potential's cell as it was.", "In our tests the cohesive energies of 22 transition metals missed by 0.4 eV per atom on average, and a compound carries its elements' errors in proportion.", "The states at the Fermi level are averaged over about 0.1 eV.", "A label such as Ni1 counts that element's sites, in the structure's order.", "Our list of phases has no other structure of this formula, so none was compared."], "values": {"formation_energy_eV_per_atom": -0.646, "energy_above_hull_meV_per_atom": 63, "cohesive_energy_eV_per_atom": 4.48, "band_gap_eV": 0.0, "states_at_fermi_level_per_eV_per_atom": 0.45, "unenhanced_sommerfeld_coefficient_mJ_per_K2_per_mol_of_atoms": 1.07, "density_g_per_cm3": 7.74, "volume_Å3_per_atom": 18.24, "magnetic_order": "none", "formation_energy_with_spin_orbit_eV_per_atom": -0.643, "band_gap_with_spin_orbit_eV": 0.0, "states_at_fermi_level_with_spin_orbit_per_eV_per_atom": 0.45, "dimensions_of_bonding": 3, "is_polar": false, "nearest_neighbours_Å": {"Ni–Ge": 2.45, "Ni–Sb": 2.45, "Y–Sb": 3.24}, "neighbours": {"Y": "6 Sb (4 at 3.24 and 2 at 3.28 Å), 2 Ge at 3.28 Å and 8 Ni (4 at 3.28 and 4 at 3.29 Å) [1 more Sb at 3.81 Å]", "Ni1 and Ni2": "4 Sb at 2.51 Å, 4 Ni at 3.03 Å and 4 Y at 3.28 Å", "Ni3": "2 Ge at 2.45 Å, 3 Sb (2 at 2.45 and 1 at 2.46 Å) and 4 Y at 3.29 Å", "Ge": "4 Ni at 2.45 Å, 4 Sb at 3.03 Å and 4 Y at 3.28 Å [distorted cuboctahedron]", "Sb1": "4 Ni at 2.45 Å, 4 Ge at 3.03 Å and 4 Y at 3.28 Å", "Sb2": "5 Ni (1 at 2.46 and 4 at 2.51 Å) and 4 Y at 3.24 Å [1 more Y at 3.81 Å]"}, "lowest_mixture_of_other_formulas": [{"formula": "YNi5Ge3", "space_group": "Pnma", "share_of_atoms": 0.3, "formation_energy_eV_per_atom": -0.523, "structure_is_from": "the Materials Project"}, {"formula": "YNiSb", "space_group": "F-43m", "share_of_atoms": 0.3, "formation_energy_eV_per_atom": -0.99, "structure_is_from": "the Materials Project"}, {"formula": "NiSb", "space_group": "P6_3/mmc", "share_of_atoms": 0.267, "formation_energy_eV_per_atom": -0.255, "structure_is_from": "the Materials Project"}, {"formula": "YSb", "space_group": "Fm-3m", "share_of_atoms": 0.133, "formation_energy_eV_per_atom": -1.399, "structure_is_from": "the Materials Project"}], "energy_above_that_mixture_meV_per_atom": 63}, "structure": {"cell": {"a": 4.279, "c": 9.962}, "sites": [["Y", "2g", 0, 0.5, 0.2501], ["Ni", "1a", 0, 0, 0], ["Ni", "1b", 0.5, 0.5, 0], ["Ni", "2g", 0, 0.5, 0.6205], ["Ge", "1c", 0.5, 0.5, 0.5], ["Sb", "1d", 0, 0, 0.5], ["Sb", "2g", 0, 0.5, 0.8674]], "relaxed_in": "r²SCAN", "before_relaxation": {"source": "a guess, made by putting other elements into a known structure and scaling its cell", "space_group": "P-4m2", "cell": {"a": 4.314, "c": 9.794}, "sites": [["Y", "2g", 0, 0.5, 0.249], ["Ni", "1a", 0, 0, 0], ["Ni", "1b", 0.5, 0.5, 0], ["Ni", "2g", 0, 0.5, 0.6169], ["Ge", "1c", 0.5, 0.5, 0.5], ["Sb", "1d", 0, 0, 0.5], ["Sb", "2g", 0, 0.5, 0.8702]]}}, "notes_on_the_results": {"notes": ["The formation energy is relative to hcp Y (ferromagnetic in r²SCAN, unlike the real metal; the moments lower that metal by about 40 meV per Y atom), ferromagnetic fcc Ni, diamond Ge and rhombohedral Sb.", "No lower state came from starting with parallel or opposed spins."]}, "run_times": {"relaxation_and_ground_state": ["The learned potential PET-OMat, first guess at the structure, which DFT may not use (10 atoms): 7 s on 4 vCPUs (Intel Xeon).", "r²SCAN single point, 12 runs (10 atoms): from 12 s (192 k-points, light settings) to 33 s (192 k-points, spin-polarised, light settings) on 4 vCPUs (AMD EPYC), summing to 4.2 min.", "r²SCAN single point, 2 runs (20 atoms, spin-polarised, light settings): 21 s (98 k-points) and 48 s (128 k-points) on 16 vCPUs (AMD EPYC).", "r²SCAN relaxation, 2 runs (10 atoms): 12 s (216 k-points, 4 steps) and 17 s (486 k-points, 5 steps) on 16 vCPUs (AMD EPYC).", "r²SCAN single point with band energies (10 atoms, 256 k-points, bands at 126 k-points): 22 s on 16 vCPUs (Intel Xeon).", "r²SCAN single point with density of states (10 atoms, 147 k-points, 1,176-point k-mesh for the density of states): 31 s on 4 vCPUs (AMD EPYC).", "r²SCAN+SOC single point with density of states (10 atoms, 147 k-points, 1,176-point k-mesh for the density of states): 32 s on 16 vCPUs (AMD EPYC).", "Together these used 60 vCPU-minutes."]}}